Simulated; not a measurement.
{"formula": "CaSnI4", "space_group": "C2/m", "property": "effective masses", "method": {"name": "r²SCAN+rVV10 without spin–orbit coupling or phonons, as the bare bands' conductivity masses, averaged over each edge's carriers at 300 K", "program": "The DFT code and BoltzTraP2 26.3.1", "known_error": "In our tests against HSE06 with spin–orbit coupling, r²SCAN's mean masses were 8% off for the electrons of 12 semiconductors and 13% off for the holes of nine, which were mostly too light."}, "notes": ["The layers lie in the bc plane.", "A carrier's mass is the harmonic mean over directions.", "The distance to the next band is the least at one k-point, among the states within 0.1 eV of the edge.", "Spin–orbit coupling on its heavy atoms can change the masses markedly.", "Coordinates of k are in the reciprocal axes of the conventional cell.", "The remaining notes are on the crystal's structure and ground state.", "The gap of a halide in r²SCAN+rVV10 is typically 25 to 35% too narrow, by our tests.", "With spin–orbit coupling a gap in r²SCAN+rVV10 is usually too narrow, so it needn't be nearer the real one than the gap without."], "structure": {"cell": {"a": 15.934, "b": 4.469, "c": 7.817, "beta": 119.06}, "sites": [["Ca", "2a", 0, 0, 0], ["Sn", "2d", 0, 0.5, 0.5], ["I", "4i", 0.1302, 0, 0.8022], ["I", "4i", 0.372, 0, 0.7097]], "relaxed_in": "r²SCAN+rVV10", "starting_structure": "a calculated one, made by putting other elements into a structure from the Materials Project or the Crystallography Open Database and relaxing it with the learned potential PET-OMat"}, "values": {"electron_mass_mₑ": 0.46, "electron_masses_by_direction_mₑ": {"along b": 0.24, "at 10° from the normal to the ab plane": 0.59, "at 10° from a": 1.6}, "electron_mass_within_layers_mₑ": 0.35, "electron_density_of_states_mass_mₑ": 0.57, "effective_density_of_conduction_states_at_300_K_per_cm3": 1.1e+19, "conduction_bottom_at": "zone-boundary point k = (1, 0, 0)", "distance_to_the_next_conduction_band_eV": 0.59, "hole_mass_mₑ": 0.76, "hole_masses_by_direction_mₑ": {"at 3° from the normal to the ab plane": 0.48, "along b": 1.0, "at 3° from a": 1.1}, "hole_mass_within_layers_mₑ": 0.7, "hole_density_of_states_mass_mₑ": 0.77, "effective_density_of_valence_states_at_300_K_per_cm3": 1.7e+19, "valence_top_at": "zone-boundary point k = (0, 0, 0.5)", "distance_to_the_next_valence_band_eV": 1.07}, "ground_state": {"method": "r²SCAN+rVV10", "program": "dft", "energy_above_hull_meV_per_atom": 0, "magnetic_order": "none"}, "run_times": {"this_property": ["r²SCAN+rVV10 single point with band energies, 2 runs (6 atoms, 45 k-points): 8 s (bands at 29 k-points) and 17 s (bands at 70 k-points) on 4 vCPUs.", "r²SCAN+rVV10 single point with band energies, 4 runs (6 atoms, 45 k-points): from 8 s (bands at 280 k-points) to 13 s (bands at 320 k-points) on 16 vCPUs, summing to 40 s.", "BoltzTraP2, band interpolation and Boltzmann transport (6 atoms, 2 bands, 600 irreducible k-points): 30 s on 4 vCPUs (AMD EPYC).", "Together these used 14 vCPU-minutes."]}}